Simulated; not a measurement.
{"formula": "GdYPBr2", "space_group": "P3m1", "property": "relaxed structure and formation energy", "method": {"name": "r²SCAN+rVV10", "program": "dft", "known_error": "On layered crystals in our tests, it missed measured formation enthalpies by 0.08 eV per atom and volumes by 1.9% on average. Its competing phases and elements may have used any of our builds. Put on one zero, their energies agreed within 0.13 meV per atom in nine of ten, but about one magnetic run in fifty ended in another state."}, "notes": ["A learned potential took the relaxation's first steps, and DFT finished it. No distortion of lower symmetry was looked for, except any that an order of spins or orbitals brings, so the crystal may be unstable against one.", "The hull is built from a list of measured and predicted phases of these elements, in the same method. Most of those were relaxed by a learned potential and then loosely by DFT, which in a few left the potential's cell as it was.", "In our tests the cohesive energies of 22 transition metals missed by 0.4 eV per atom on average, and a compound carries its elements' errors in proportion.", "The states at the Fermi level are averaged over about 0.1 eV.", "A label such as Br1 counts that element's sites, in the structure's order.", "Our list of phases has no other structure of this formula, so none was compared.", "Without a U, r²SCAN+rVV10 can turn an insulating oxide or halide with moments into a metal."], "caution": "Some of these results are doubtful; see the notes after them.", "structure": {"cell": {"a": 4.005, "c": 9.841}, "sites": [["Gd", "1a", 0, 0, 0], ["Y", "1b", "1/3", "2/3", 0.3117], ["P", "1c", "2/3", "1/3", 0.1582], ["Br", "1a", 0, 0, 0.4946], ["Br", "1b", "1/3", "2/3", 0.814]], "relaxed_in": "r²SCAN+rVV10", "before_relaxation": {"source": "a calculated one from the Open Quantum Materials Database", "space_group": "P3m1", "cell": {"a": 4.025, "c": 10.881}, "sites": [["Gd", "1a", 0, 0, 0], ["Y", "1b", "1/3", "2/3", 0.2814], ["P", "1c", "2/3", "1/3", 0.1425], ["Br", "1a", 0, 0, 0.449], ["Br", "1b", "1/3", "2/3", 0.8303]]}}, "values": {"formation_energy_eV_per_atom": -2.012, "energy_above_hull_meV_per_atom": 0, "cohesive_energy_eV_per_atom": 5.04, "band_gap_eV": 0.0, "states_at_fermi_level_per_eV_per_atom": 0.24, "unenhanced_sommerfeld_coefficient_mJ_per_K2_per_mol_of_atoms": 0.57, "density_g_per_cm3": 5.31, "volume_Å3_per_atom": 27.34, "magnetic_order": "antiferromagnetic", "kind_of_order_is_decided_in_this_method": true, "net_moment_μB_per_formula_unit": 0.0, "dimensions_of_bonding": 2, "is_polar": true, "nearest_neighbours_Å": {"Y–P": 2.76, "Gd–P": 2.79, "Y–Br": 2.93, "Gd–Br": 2.95}, "neighbours": {"Gd": "3 P at 2.79 Å and 3 Br at 2.95 Å [GdP₃Br₃ octahedron, angles 86 to 92°]", "Y": "3 P at 2.76 Å and 3 Br at 2.93 Å [YP₃Br₃ octahedron, angles 86 to 93°]", "P": "3 Y at 2.76 Å and 3 Gd at 2.79 Å", "Br1": "3 Y at 2.93 Å", "Br2": "3 Gd at 2.95 Å"}, "shortest_distances_of_other_pairs_Å": {"Gd–Y": 3.84}, "lowest_mixture_of_other_formulas": [{"formula": "Gd2PBr2", "space_group": "P-3m1", "share_of_atoms": 0.5, "formation_energy_eV_per_atom": -1.988, "structure_is_by_analogy": true}, {"formula": "Y2PBr2", "space_group": "R-3m", "share_of_atoms": 0.5, "formation_energy_eV_per_atom": -2.035, "structure_is_from": "our own calculations"}], "energy_above_that_mixture_meV_per_atom": 0}, "notes_on_the_results": {"notes": ["The crystal's relaxation moved far from the starting structure.", "Through its 3 P and 3 Br, Gd shares edges with 6 Gd and 3 Y, and corners with 3 Y. Through its 3 P and 3 Br, Y shares edges with 3 Gd and 6 Y, and corners with 3 Gd.", "The strongest bonds, judged by their lengths, form layers, and the shortest contact between those is Br–Br at 3.90 Å.", "The formation energy is relative to ferromagnetic hcp Gd, hcp Y (ferromagnetic in r²SCAN+rVV10, unlike the real metal; the moments lower that metal by about 40 meV per Y atom), black P (measured enthalpies usually start from red P or else from white P, which lies higher) and solid Br₂.", "A non-collinear magnetic order, of which none was calculated, is likely to be lower.", "Its electrons could fill whole bands, but these overlap the next by at least 1.16 eV.", "r²SCAN+rVV10 can choose the wrong magnetic order in a metal."]}, "run_times": {"relaxation_and_ground_state": ["The learned potential PET-OMat, first guess at the structure, which DFT may not use (5 atoms): 10 s on 4 vCPUs (AMD EPYC).", "r²SCAN+rVV10 single point, 4 runs (5 atoms, spin-polarised): from 13 s (72 k-points) to 47 s (576 k-points, light settings) on 4 vCPUs (Intel Xeon), summing to 1.7 min.", "r²SCAN+rVV10 single point, 7 runs (spin-polarised, light settings): from 14 s (10 atoms, 200 k-points) to 50 s (20 atoms, 144 k-points) on 16 vCPUs (Intel Xeon), summing to 3.5 min.", "r²SCAN+rVV10 relaxation, 5 runs (spin-polarised): from 17 s (5 atoms, 243 k-points, 5 steps) to 99 s (20 atoms, 144 k-points, 4 steps) on 16 vCPUs (Intel Xeon), summing to 4.5 min.", "r²SCAN+rVV10 single point with band energies (20 atoms, 144 k-points, bands at 114 k-points, spin-polarised): 3.1 min on 16 vCPUs (Intel Xeon).", "Together these used 3.1 vCPU-hours."]}}